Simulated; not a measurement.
{"formula": "CaMn2As2", "space_group": "I4/mmm", "property": "Bader charges", "method": {"name": "r²SCAN, with Bader's analysis of the density", "program": "our DFT code", "known_error": "In our tests on over 100 crystals, our DFT code's and VASP's mean charges of an element differed by 0.01 e in the median, and by about 0.3 e at most, in perchlorates, where our DFT code's match a calculation with all the electrons."}, "notes": ["A Bader charge is not an oxidation state: in a salt it's usually smaller, and in an alloy it also counts how the atoms share the space.", "Our own script averages the atoms' charges, and gives any maximum of the density on a bond between two like atoms of a non-metal or metalloid to those atoms.", "The remaining notes are on the crystal's structure and ground state.", "r²SCAN can choose the wrong magnetic order, or give one to a crystal that really has none."], "caution": "The crystal's structure or ground state is in some doubt; see the notes after the results.", "structure": {"cell": {"a": 4.005, "c": 12.754}, "sites": [["Ca", "2a", 0, 0, 0], ["Mn", "4d", 0, 0.5, 0.25], ["As", "4e", 0, 0, 0.3704]], "relaxed_in": "r²SCAN", "starting_structure": "a calculated one from the Alexandria database"}, "values": {"mean_charges_e": {"Ca": 1.5, "Mn": 0.72, "As": -1.47}, "mean_basin_volumes_Å3": {"Ca": 15.2, "Mn": 13.6, "As": 30.0}}, "ground_state": {"method": "r²SCAN", "program": "our DFT code", "energy_above_hull_meV_per_atom": 84, "magnetic_order": "antiferromagnetic"}, "notes_on_the_results": {"notes": ["The remaining notes are on the crystal's structure and ground state.", "The crystal lies 84 meV per atom above another structure of this formula, one from the Materials Project in space group P-3m1.", "Calculated moments can open a gap as narrow as this crystal's in one that is really a metal, as r²SCAN's do in TaSe₂, though a real gap may also be wider."]}, "run_times": {"this_property": ["Our DFT code, r²SCAN single point with Bader charges (5 atoms, 400 k-points, spin-polarised): 31 s on 4 vCPUs (AMD EPYC)."]}}